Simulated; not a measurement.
{"formula": "Zr2Ni2Rh4B", "space_group": "I4/mmm", "property": "optical response and colour of a metal", "method": {"name": "r²SCAN", "program": "dft", "known_error": "In our tests on 21 metals, its reflectance near 633 nm missed the measured one by 4 percentage points in the median, but by 19 to 28 in copper, TiN and AuAl₂, and in an earlier test by 38 in VN."}, "notes": ["The spectrum is that of independent particles, without local fields or spin–orbit coupling. The free electrons' damping isn't calculated, but taken as 0.1 eV. The transitions between bands are smeared by 0.1 eV, and their lifetimes, which would smooth peaks and dips, are left out.", "A reflectance is a flat surface's at normal incidence, and the colour is that of its mirror reflection in daylight. They and ε are means over polarisations. The film is free-standing and has that mean ε, and the sunlight is AM1.5G. The sphere is far smaller than the wavelength, and a value for a range is a mean over photon energy.", "These are the figures of the magnetic order that is given, and can change much with that order. The plasma energy and colour can be far off if the moments are false.", "The lowest plasmon is taken as the first energy at which ε₁ rises through zero with an ε₂ under 2, or under 5 if that zero is sharp. The strongest peak of energy loss can lie far higher. Over 8 eV ε₁ often grazes zero, so the plasmon can be many eV wide, and another zero could have counted. Its energy hasn't been tested against measurement."], "caution": "The crystal's structure or ground state is in some doubt; see the notes after the results.", "values": {"unscreened_plasma_energy_of_free_electrons_eV": 3.24, "least_unscreened_plasma_energy_over_polarisations_eV": 2.78, "polarisation_of_plasmon_and_onset": "across c", "lowest_plasmon_eV": 11.67, "interband_onset_eV": null, "reflectance_percent": {"450 nm": 56, "550 nm": 55, "633 nm": 55, "650 nm": 55}, "permittivity_at_633_nm": {"ε1": 12, "ε2": 28}, "interband_ε2": {"0.5 eV": 26, "0.75 eV": 19, "1 eV": 14, "1.25 eV": 23, "1.5 eV": 33, "2 eV": 27, "3 eV": 28, "5 eV": 11}, "colour_CIELAB": {"L*": 79, "a*": -1, "b*": -1, "C*": 2}, "sunlight_absorbed_by_an_opaque_piece_percent": 45, "daylight_through_a_10_nm_film_percent": 14, "width_of_hyperbolic_range_eV": 0.0, "absorption_of_a_small_sphere_in_water_um2_per_um3": {"400 to 700 nm": 8.0, "700 to 1350 nm": 2.7}, "mean_interband_ε2_from_800_to_2500_nm": 22}, "structure": {"cell": {"a": 5.66, "c": 7.646}, "sites": [["Zr", "4d", 0, 0.5, 0.25], ["Ni", "4e", 0, 0, 0.2578], ["Rh", "8h", 0.257, 0.257, 0], ["B", "2a", 0, 0, 0]], "relaxed_in": "r²SCAN", "starting_structure": "a calculated one from the Alexandria database"}, "ground_state": {"method": "r²SCAN", "program": "dft", "energy_above_hull_meV_per_atom": 0, "magnetic_order": "ferromagnetic", "kind_of_order_is_decided_in_this_method": false}, "notes_on_the_results": {"notes": ["The free electrons' plasma energy is 3.24 eV (3.4 across c and 2.8 along c). The plasmon is given for light polarised across c, where the crystal conducts best. That polarisation's ε₁ first rises through zero at 0.70 eV, but with an ε₂ of 26 that is too damped to count as a plasmon. The lowest zero that is sharp, or has little loss, is the plasmon at 11.67 eV.", "Up to 8 eV, the mean ε₂ of the transitions between bands has a local peak of 33 at 1.6 eV. For light polarised across c, the ε₂ of the transitions between bands is already over 1 at 0.3 eV, the lowest energy that is looked at, so no onset is given. A clear window, in which it stays under 1 just above the plasmon, is looked for only where the plasmon lies under 5 eV.", "At 633 nm, depending on the polarisation, it reflects 54% across c and 56% along c, a contrast of 3 points by the unrounded values.", "The absorption of a small sphere of it in water has no strong, clear peak between 0.5 and 5 eV, but rises to 50 μm² per μm³ by 5 eV. The sphere's plasmon needs ε₁ near −3.5 and a small ε₂.", "From 2.89 eV to 3.11 eV, ε₁ is negative for one polarisation and positive for another, and that is the widest of several such stretches. But to count as hyperbolic it has to be larger in size than ε₂ in both, and no such range is 0.05 eV wide. Within that stretch it comes nearest at 3.06 eV, where ε is 2.5 + 29i across c and −1.8 + 26i along c.", "The remaining notes are on the crystal's structure and ground state.", "The magnetic order is undecided, since the lowest states are too close to rank with confidence. DFT often gives a metal weak moments that the real one lacks, so this one's may not be real."]}, "run_times": {"this_property": ["r²SCAN single point with independent-particle optics (9 atoms, 9×9×9 k-mesh, 145 bands, k·p interpolation between the k-points, spin-polarised): 3.3 min on 4 vCPUs (AMD EPYC)."]}}